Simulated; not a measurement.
{"material": "amorphous SiO₂/largely crystalline HfO₂ with an oxide layer of 75% Ra and 25% Y", "family": "dipole layers between amorphous silica and largely crystalline hafnia", "design": {"dopant": "Ra", "codopant": "Y", "share": 25}, "added_cations_1e14_per_cm2": {"Ra": 5.44, "Y": 1.81}, "method": "Learned potentials made this structure. NEP89 quenched the two films, and PET-MAD relaxed them, and then, with every mass set to 25 u, melted the middle of the stack at 5000 K, held it at 3200 K for 4.5 ps, cooled it to 1400 K in 9 ps and then to 100 K, and relaxed it. r²SCAN at 500 eV (PAW, Γ point, dipole correction) then relaxed it for up to 12 steps, towards 0.12 eV/Å. Atoms tagged 0 stayed where the potentials put them, and those tagged 2 moved as one body. The undoped stacks' and crystalline oxides' values were calculated beforehand in the DFT code, with the same PAW files. A threshold shift is the vacuum step of a blank, which is the same stack with a layer of HfO₂, less this stack's.", "check_against_measurements": "This method missed its check: for six elements, differences between mean shifts were 0.32 V off, where 0.25 was allowed and predicting no change gives 0.44. That supports a large change's direction, and not its size. The other quantities are unchecked. No measured shift was compared for Ra. Measured with Y alone, in other stacks: −0.14 V for 0.1 nm of its oxide, and −0.22 V for 0.7 nm (Zheng et al., IEEE Transactions on Electron Devices, 2022).", "limits": "There is no silicon channel, gate metal or fixed charge, and the layer was put at the interface by hand. The potentials have no explicit long-range electrostatics. PET-MAD's energies favour large dipoles more than r²SCAN's do, so it probably exaggerates differences between layers. The slab's free faces can set its gap. The melt's height is fixed by an assumed volume for each oxide, which the added thickness mostly repeats.", "note": "This is one small glass. Its step scatters from glass to glass by 0.6 to 1.2 V, depending on the layer, so only the mean of many is a prediction. A state's shares are as the DFT code divides it among the atoms, and another division would give other shares.", "zero_of_the_shifts": "The blank only adds HfO₂ to HfO₂, which should shift nothing, yet its vacuum step lies 0.26 ± 0.05 V from that of the stack with no layer, for an unknown cause. So the zero of these shifts is unsure by about that much, and those from the blank were mostly more negative than the measured ones.", "threshold_shift_of_all_cells_V": {"mean": -0.952, "standard_error": 0.089, "cells": 128, "mean_from_the_stack_with_no_layer": -0.687}, "r2SCAN": {"vacuum_step_hafnia_less_silica_eV": -0.553, "slab_gap_eV": 3.745, "highest_filled_state_shares": {"Si": 0.0, "O": 0.95, "Hf": 0.02, "Ra": 0.02, "Y": 0.0}, "lowest_empty_state_shares": {"Si": 0.0, "O": 0.47, "Hf": 0.5, "Ra": 0.03, "Y": 0.0}, "threshold_shift_V": -1.364, "largest_force_left_eV_per_angstrom": 0.322, "dopants": {"Ra": {"effective_coordination_number": 5.45, "oxygen_bond_angstrom": 2.776, "share_of_its_oxygens_on_Si": 0.23, "share_of_its_oxygens_on_Hf": 0.8}, "Y": {"effective_coordination_number": 5.35, "oxygen_bond_angstrom": 2.301, "share_of_its_oxygens_on_Si": 0.25, "share_of_its_oxygens_on_Hf": 0.83}}, "Si_O_Si_bridges": 44, "oxygens_on_one_Si": 7, "O_O_bonds": 0}, "structure_from_the_learned_potentials": {"cell_angstrom": [10.5, 10.5, 30.0], "elements": "Si Si O O Si O Si O O O O O Si O O O Si O O O O Si O O Si O O O O O Si O O O O O O Si O O Si O O O Si O O O O O O Si O Si O O O Si O Si Si O Si Si Si Si Si O Si O Si O O O O Hf O Hf O O Hf O O Hf Hf Hf O Hf Hf O Hf O O O O O O O O Hf Hf O O O Hf Hf O Hf O O O O O Hf O O Hf Hf O O O Hf O O O O O Hf O O O Hf Hf O O O O Hf Hf Hf O O O O Ra O Y Ra O Ra O O O Ra O O O Ra Y O Ra", "tags": "11101100101010010100111100111001100011101110011100100000011110100000011022212222111112112111122221212221221222112112221111211121112221221121212111111111111111111", "positions_angstrom": [[10.111, 7.594, 11.656], [10.002, 4.638, 11.387], [7.634, 1.62, 9.875], [8.092, 8.083, 7.859], [0.201, 2.776, 9.224], [9.081, 7.602, 12.814], [3.524, 4.917, 7.884], [3.116, 3.634, 6.94], [2.99, 8.582, 10.672], [4.098, 6.416, 5.392], [3.435, 5.494, 11.693], [0.769, 2.7, 5.963], [2.303, 8.718, 12.146], [2.774, 8.664, 6.362], [2.64, 6.227, 7.525], [5.858, 1.038, 11.75], [5.498, 5.743, 6.025], [0.156, 4.256, 9.966], [1.29, 6.825, 5.437], [4.812, 10.078, 5.956], [5.432, 9.254, 10.015], [4.359, 4.577, 10.733], [9.64, 7.52, 10.122], [4.382, 3.122, 11.482], [6.309, 0.128, 6.151], [5.06, 5.32, 7.531], [10.201, 3.527, 12.514], [0.529, 5.996, 11.83], [3.466, 4.496, 9.418], [6.863, 2.955, 7.594], [2.055, 2.389, 6.92], [5.155, 2.015, 9.317], [2.411, 7.343, 13.02], [10.346, 6.828, 7.778], [1.585, 2.335, 8.478], [8.13, 5.674, 8.872], [2.941, 9.782, 13.133], [7.486, 0.943, 11.364], [3.546, 0.564, 10.749], [6.619, 6.899, 5.969], [0.54, 2.108, 12.166], [0.043, 1.797, 10.564], [7.016, 7.259, 10.631], [3.594, 10.123, 8.392], [2.75, 7.057, 6.132], [5.906, 4.96, 10.47], [5.794, 8.59, 12.556], [7.716, 9.812, 11.213], [6.418, 1.572, 5.391], [9.166, 7.465, 5.537], [4.203, 1.33, 14.009], [3.431, 10.082, 6.785], [10.021, 4.987, 6.026], [7.791, 7.989, 6.251], [2.642, 0.963, 6.421], [6.151, 4.342, 5.417], [6.517, 0.387, 7.736], [2.118, 5.84, 12.577], [8.157, 1.588, 12.636], [3.881, 9.701, 9.902], [4.683, 1.678, 10.815], [9.66, 3.036, 7.947], [7.334, 5.713, 10.317], [9.029, 7.041, 8.698], [10.364, 6.546, 6.167], [6.956, 3.012, 5.961], [6.589, 1.735, 8.621], [8.534, 3.008, 5.564], [9.867, 3.431, 6.372], [0.705, 8.785, 11.824], [6.497, 8.699, 11.118], [7.341, 9.453, 5.698], [5.952, 7.443, 24.602], [8.344, 9.192, 22.595], [3.144, 0.442, 24.55], [8.11, 5.497, 20.376], [5.623, 2.193, 22.791], [9.761, 0.439, 23.08], [5.951, 0.443, 24.603], [3.094, 9.194, 22.593], [9.813, 9.107, 20.178], [4.523, 2.094, 19.009], [6.686, 0.224, 14.735], [6.051, 2.297, 20.418], [1.629, 8.039, 17.409], [7.095, 9.192, 24.18], [3.307, 8.478, 18.415], [6.993, 3.696, 17.423], [4.51, 7.443, 23.076], [6.981, 4.005, 20.787], [2.791, 9.115, 20.303], [0.428, 1.026, 13.364], [1.967, 4.302, 20.418], [5.623, 5.692, 22.79], [3.094, 2.194, 22.593], [0.702, 0.439, 24.606], [3.094, 5.696, 22.594], [2.064, 4.857, 13.808], [8.392, 3.944, 24.554], [3.618, 2.336, 17.103], [1.847, 5.69, 24.181], [5.951, 3.944, 24.604], [0.372, 9.191, 22.793], [9.843, 0.352, 21.016], [7.096, 5.692, 24.181], [1.847, 2.19, 24.181], [6.827, 7.04, 20.298], [7.096, 2.192, 24.181], [0.702, 3.941, 24.609], [3.142, 3.942, 24.549], [7.986, 9.388, 19.472], [2.328, 6.51, 16.369], [8.344, 2.194, 22.596], [0.814, 5.867, 20.438], [0.71, 6.442, 18.515], [3.144, 7.443, 24.552], [9.759, 7.44, 23.081], [4.51, 3.944, 23.076], [2.491, 0.568, 20.467], [9.606, 7.211, 20.922], [7.241, 2.151, 18.779], [2.881, 2.51, 20.244], [0.372, 5.69, 22.794], [8.012, 3.442, 15.757], [4.637, 8.248, 20.752], [1.798, 7.531, 20.885], [0.371, 2.191, 22.796], [3.348, 3.102, 13.629], [4.484, 3.576, 20.974], [2.066, 2.784, 18.333], [0.703, 7.44, 24.606], [1.848, 9.189, 24.18], [9.759, 3.94, 23.082], [3.304, 0.499, 16.798], [8.393, 7.443, 24.555], [8.393, 0.441, 24.553], [9.82, 4.392, 20.877], [6.592, 8.939, 20.874], [4.511, 0.444, 23.078], [5.074, 9.986, 13.825], [5.622, 9.193, 22.79], [5.768, 0.323, 20.865], [8.344, 5.694, 22.596], [5.503, 4.991, 17.38], [0.528, 4.702, 16.214], [0.792, 9.282, 18.947], [2.109, 0.304, 14.959], [5.706, 10.104, 17.439], [8.453, 5.098, 11.353], [9.116, 9.793, 14.132], [0.973, 9.227, 15.898], [5.571, 2.375, 16.445], [2.07, 2.586, 12.151], [9.889, 2.25, 19.358], [8.352, 4.819, 18.478], [2.439, 2.743, 15.427], [5.08, 3.985, 13.924], [4.362, 5.864, 19.488], [6.618, 2.45, 14.4], [4.634, 8.937, 15.343], [4.626, 6.31, 15.252]]}, "structure_after_r2SCAN": {"cell_angstrom": [10.5, 10.5, 30.0], "elements": "Si Si O O Si O Si O O O O O Si O O O Si O O O O Si O O Si O O O O O Si O O O O O O Si O O Si O O O Si O O O O O O Si O Si O O O Si O Si Si O Si Si Si Si Si O Si O Si O O O O Hf O Hf O O Hf O O Hf Hf Hf O Hf Hf O Hf O O O O O O O O Hf Hf O O O Hf Hf O Hf O O O O O Hf O O Hf Hf O O O Hf O O O O O Hf O O O Hf Hf O O O O Hf Hf Hf O O O O Ra O Y Ra O Ra O O O Ra O O O Ra Y O Ra", "tags": "11101100101010010100111100111001100011101110011100100000011110100000011022212222111112112111122221212221221222112112221111211121112221221121212111111111111111111", "positions_angstrom": [[10.0, 7.653, 11.671], [9.962, 4.689, 11.356], [7.613, 1.602, 9.877], [8.092, 8.083, 7.859], [0.202, 2.802, 9.231], [8.996, 7.593, 12.843], [3.524, 4.917, 7.884], [3.116, 3.634, 6.94], [2.81, 8.69, 10.604], [4.098, 6.416, 5.392], [3.377, 5.585, 11.649], [0.769, 2.7, 5.963], [2.141, 8.872, 12.085], [2.774, 8.664, 6.362], [2.64, 6.227, 7.525], [5.769, 1.043, 11.695], [5.498, 5.743, 6.025], [0.131, 4.297, 9.937], [1.29, 6.825, 5.437], [4.812, 10.078, 5.956], [5.331, 9.259, 10.086], [4.318, 4.643, 10.736], [9.577, 7.562, 10.116], [4.393, 3.196, 11.476], [6.309, 0.128, 6.151], [5.06, 5.32, 7.531], [10.124, 3.592, 12.493], [0.469, 6.071, 11.765], [3.439, 4.506, 9.41], [6.863, 2.955, 7.594], [2.055, 2.389, 6.92], [5.149, 2.057, 9.289], [2.324, 7.479, 12.921], [10.346, 6.828, 7.778], [1.585, 2.335, 8.478], [8.13, 5.674, 8.872], [2.794, 9.97, 12.995], [7.408, 0.964, 11.386], [3.465, 0.67, 10.678], [6.619, 6.899, 5.969], [0.516, 2.202, 12.145], [0.01, 1.835, 10.551], [6.955, 7.305, 10.638], [3.594, 10.123, 8.392], [2.75, 7.057, 6.132], [5.859, 5.027, 10.439], [5.678, 8.609, 12.625], [7.628, 9.827, 11.273], [6.418, 1.572, 5.391], [9.166, 7.465, 5.537], [4.155, 1.509, 13.881], [3.431, 10.082, 6.785], [10.021, 4.987, 6.026], [7.791, 7.989, 6.251], [2.642, 0.963, 6.421], [6.151, 4.342, 5.417], [6.517, 0.387, 7.736], [2.045, 5.964, 12.506], [8.046, 1.65, 12.645], [3.805, 9.76, 9.923], [4.626, 1.753, 10.784], [9.66, 3.036, 7.947], [7.293, 5.766, 10.309], [9.029, 7.041, 8.698], [10.364, 6.546, 6.167], [6.956, 3.012, 5.961], [6.589, 1.735, 8.621], [8.534, 3.008, 5.564], [9.867, 3.431, 6.372], [0.536, 8.893, 11.809], [6.404, 8.716, 11.198], [7.341, 9.453, 5.698], [5.093, 7.915, 24.528], [7.485, 9.664, 22.521], [2.285, 0.914, 24.476], [7.34, 6.019, 20.226], [4.764, 2.665, 22.718], [8.902, 0.911, 23.007], [5.092, 0.915, 24.529], [2.236, 9.666, 22.519], [9.224, 9.524, 20.15], [4.021, 2.513, 19.025], [6.508, 0.259, 14.738], [5.43, 2.761, 20.446], [1.028, 8.265, 17.432], [6.236, 9.664, 24.106], [2.656, 8.767, 18.445], [6.44, 3.917, 17.396], [3.651, 7.915, 23.002], [6.124, 4.605, 20.664], [2.105, 9.521, 20.251], [0.438, 1.134, 13.331], [1.108, 4.591, 20.377], [4.764, 6.164, 22.716], [2.235, 2.666, 22.52], [-0.157, 0.912, 24.532], [2.235, 6.168, 22.52], [2.008, 5.072, 13.8], [7.533, 4.416, 24.481], [3.368, 2.845, 17.06], [0.988, 6.162, 24.107], [5.092, 4.416, 24.53], [-0.487, 9.663, 22.719], [9.12, 0.798, 20.953], [6.238, 6.164, 24.107], [0.988, 2.662, 24.107], [6.039, 7.534, 20.074], [6.237, 2.664, 24.107], [-0.157, 4.413, 24.535], [2.284, 4.415, 24.475], [7.367, 9.769, 19.487], [1.867, 6.752, 16.484], [7.485, 2.666, 22.522], [0.078, 6.257, 20.463], [-0.015, 6.762, 18.527], [2.285, 7.915, 24.478], [8.9, 7.912, 23.007], [3.652, 4.416, 23.003], [1.903, 1.002, 20.38], [8.79, 7.639, 20.866], [6.751, 2.588, 18.893], [2.249, 2.948, 20.084], [-0.487, 6.163, 22.72], [7.675, 3.631, 15.874], [3.84, 8.565, 20.84], [0.863, 8.099, 20.817], [-0.488, 2.663, 22.722], [3.228, 3.261, 13.597], [3.719, 4.024, 20.935], [1.675, 3.34, 18.129], [-0.156, 7.912, 24.532], [0.989, 9.661, 24.106], [8.901, 4.412, 23.008], [3.012, 0.931, 16.91], [7.534, 7.915, 24.481], [7.534, 0.913, 24.479], [9.002, 4.88, 20.806], [5.903, 9.38, 20.849], [3.652, 0.916, 23.004], [4.917, 10.129, 13.763], [4.763, 9.666, 22.716], [5.142, 0.731, 20.778], [7.485, 6.167, 22.522], [4.586, 4.757, 17.242], [0.242, 4.779, 16.144], [0.092, 9.723, 18.798], [2.109, 0.368, 15.069], [5.355, 10.48, 17.426], [8.413, 5.148, 11.329], [9.034, 9.922, 14.119], [0.643, 9.468, 15.86], [5.346, 2.383, 16.418], [1.998, 2.815, 12.025], [9.382, 2.731, 19.364], [7.481, 5.409, 18.334], [2.256, 2.925, 15.307], [4.919, 4.178, 13.989], [3.716, 6.242, 19.387], [6.398, 2.535, 14.455], [4.053, 9.337, 15.273], [4.112, 6.566, 15.216]]}, "run_times": ["melt and quench of 2 cells with the learned potential PET-MAD, 64 runs (161 atoms): 4,298 to 8,013 s each on 4 vCPUs (AMD EPYC).", "r²SCAN relaxation, 128 runs (161 atoms): 317 to 2,439 s each on 16 vCPUs (AMD EPYC, Intel Xeon).", "HSE06 single point, 4 runs (161 atoms): 705 to 939 s each on 16 vCPUs (AMD EPYC, Intel Xeon)."]}